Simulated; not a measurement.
{"formula": "CdTe", "space_group": "F-43m", "property": "a dopant's or impurity's charge states, levels and formation energy", "of": {"defect": "Ge on Cd's site"}, "series": ["Guests on Cd's site in CdTe (F-43m)", "Ge on Cd's site in different crystals"], "results": {"r²SCAN+rVV10": {"method": {"name": "r²SCAN+rVV10 supercell at one k-point, searched from several starting structures in PBEsol, corrected for its size, and set against HSE06's band edges, with the energies of the states that are stable or nearly so from a larger supercell of 128 atoms at four k-points", "program": "VASP 6.6.1 for the supercells and the alignment of the band edges, and our DFT code for the host's permittivities, gap in HSE06 and competing phases, with our own scripts for the search, the relaxations and the size correction", "known_error": "As it's run here, against 16 measured levels of s and p elements on a site (12 in Si or Ge), this method was 0.09 eV off on average, or 7% of the gap (34% at worst), where guessing mid-gap is 31% off. That passed our mark. It gave no value for 2 more. The tests of the method as it's run here weren't blind: the calculation, and our rules for which values count, were refined after results on those cases had been seen, though nothing was fitted to them. Formation energies were checked only for 8 interstitial 3d metals in Si, and were 0.43 eV (16%) from measured ones on average, and mostly too low.", "formation_energies": "They are VASP's, all raised by 0.03 eV, which is our DFT code's difference from it on single points at a charge of 0, each with its own elements. That is because VASP's PAW files here are lighter."}, "values": {"host_band_gap_in_HSE06_eV": 1.57, "stable_charges": [2, 1, 0], "further_charges_may_be_stable": true, "transition_levels": [{"charges": "+2/+1", "above_valence_band_eV": 0.39, "below_conduction_band_eV": 1.19}, {"charges": "+1/0", "above_valence_band_eV": 0.75, "below_conduction_band_eV": 0.82}], "formation_energy_with_fermi_level_at_valence_band_top_eV": {"+2": -0.18, "+1": 0.2, "0": 0.96}, "formation_energy_with_fermi_level_in_mid_gap_eV": 0.96, "growth_for_these_energies": {"favours_the_defect": "most", "chemical_potentials_from_elements_at_0_K_eV": {"Ge": 0.0, "Cd": -0.9}, "in_equilibrium_with": ["solid GeTe from Alexandria"]}, "unpaired_electrons": {"+2": 0, "+1": 1, "0": 0}, "capture_of_a_carrier": {"check_of_the_relaxation_energy": {"method": "r²SCAN+rVV10 in VASP, on its own structures, corrected for each cell's size", "in_the_first_supercell_at_one_k_point_eV": 0.24, "in_128_atoms_with_four_k_points_eV": 0.24}, "charge_before": 1, "captures": "electron", "zero_phonon_line_eV": 0.82, "relaxation_energy_eV": 0.24, "mean_phonon_energy_meV": 16, "huang_rhys_factor": 15.5, "classical_barrier_to_nonradiative_capture_eV": 0.35, "emission_peak_if_radiative_eV": 0.58, "emission_width_at_300_K_eV": 0.27}}, "bader_charges": {"method": "Bader's partition of r²SCAN+rVV10's density in our DFT code, on VASP's structures and spins, in units of e. They are usually much smaller than formal charges.", "by_the_cell's_charge": {"+2": {"guest": 0.52, "atom_that_it_replaces": 0.61, "nearest_neighbours": [{"element": "Te", "count": 4, "mean_charge": -0.42, "in_the_perfect_crystal": -0.61}]}, "+1": {"guest": 0.49, "atom_that_it_replaces": 0.61, "nearest_neighbours": [{"element": "Te", "count": 4, "mean_charge": -0.49, "in_the_perfect_crystal": -0.61}]}, "0": {"guest": 0.49, "atom_that_it_replaces": 0.61, "nearest_neighbours": [{"element": "Te", "count": 4, "mean_charge": -0.58, "in_the_perfect_crystal": -0.61}]}}}, "second_code": {"method": "Our DFT code repeated the stable states in r²SCAN+rVV10 as single points on VASP's structures and spins, with its own PAW files and its own energies of the elements. It then searched each for a lower electronic state, with the spin free and the atoms held. The structures, the band edges, any change in a larger supercell and any hydrogen-like estimate are taken from the first calculation, so those aren't checked.", "levels_above_valence_band": {"(+2/+1)": {"VASP_eV": 0.39, "dft_eV": 0.41, "difference_as_percent_of_the_gap": 1.4}, "(+1/0)": {"VASP_eV": 0.75, "dft_eV": 0.77, "difference_as_percent_of_the_gap": 0.8}}, "formation_energy_from_the_elements_in_mid_gap": {"VASP_eV": 1.83, "dft_eV": 1.86, "difference_as_percent": 1.4}, "search_by_charge": {"+2": "It found no state more than 0.05 eV lower.", "+1": "It found no state more than 0.05 eV lower.", "0": "It found no state more than 0.05 eV lower."}}, "g0w0": {"method": "Our DFT code ran G₀W₀ from r²SCAN, without spin–orbit coupling, on the host's own cell, with a k-mesh of 4×4×4, and on the defect's closed shells, with the supercell's 54 sites and one k-point. A closed shell's quasiparticle gives the level with the atoms held, and our own code corrects that for the cell's size, taking its charge as a point. VASP's energy of the relaxation that follows is added where an electron leaves, and subtracted where one arrives. A level that takes several electrons at once is the mean of its steps. These levels weren't converged in the cell's size or checked against measurements, and a d or f level can depend strongly on the functional from which G₀W₀ starts.", "host's_gap_eV": 1.75, "levels": {"(+2/+1)": {"r²SCAN+rVV10's_level_as_percent_of_HSE06's_gap": 25, "G₀W₀'s_level_above_its_valence_band_eV": 0.6, "as_percent_of_its_gap": 34, "steps": [{"from_charge": 2, "to_charge": 1, "G₀W₀'s_level_with_the_atoms_held_eV": 0.88, "r²SCAN+rVV10's_relaxation_energy_eV": 0.34, "change_in_a_larger_supercell_eV": 0.06}]}, "(+1/0)": {"r²SCAN+rVV10's_level_as_percent_of_HSE06's_gap": 48, "G₀W₀'s_level_above_its_valence_band_eV": 0.88, "as_percent_of_its_gap": 50, "steps": [{"from_charge": 0, "to_charge": 1, "G₀W₀'s_level_with_the_atoms_held_eV": 0.56, "r²SCAN+rVV10's_relaxation_energy_eV": 0.25, "change_in_a_larger_supercell_eV": 0.07}]}}}}, "HSE06": {"method": {"name": "HSE06 supercell at one k-point, with the atoms relaxed from where r²SCAN+rVV10 left them after a search in PBEsol, and corrected for its size, with r²SCAN+rVV10's changes of energy in a larger supercell of 128 atoms at four k-points", "program": "Our DFT code, after the semilocal runs in VASP 6.6.1, with our own scripts for the search, the relaxations and the size correction", "known_error": "As it's run here, against 18 measured levels of s and p elements on a site (13 in Si or Ge), this method was 0.08 eV off on average, or 9% of the gap (36% at worst), and mostly too high, where guessing mid-gap is 32% off. That passed our mark. The tests of the method as it's run here weren't blind: the calculation, and our rules for which values count, were refined after results on those cases had been seen, though nothing was fitted to them."}, "values": {"host_band_gap_eV": 1.57, "stable_charges": [2, 1, 0], "further_charges_may_be_stable": true, "transition_levels": [{"charges": "+2/+1", "above_valence_band_eV": 0.49, "below_conduction_band_eV": 1.09}, {"charges": "+1/0", "above_valence_band_eV": 0.75, "below_conduction_band_eV": 0.82}], "capture_of_a_carrier": {"check_of_the_relaxation_energy": {"method": "r²SCAN+rVV10 in VASP, on its own structures, corrected for each cell's size", "in_the_first_supercell_at_one_k_point_eV": 0.24, "in_128_atoms_with_four_k_points_eV": 0.24}, "charge_before": 1, "captures": "electron", "zero_phonon_line_eV": 0.82, "relaxation_energy_eV": 0.31, "mean_phonon_energy_meV": 16, "huang_rhys_factor": 19.5, "classical_barrier_to_nonradiative_capture_eV": 0.21, "emission_peak_if_radiative_eV": 0.51, "emission_width_at_300_K_eV": 0.3}}}, "DD-RSH-CAM": {"method": {"name": "DD-RSH-CAM supercell at one k-point, with the atoms relaxed from where r²SCAN+rVV10 left them after a search in PBEsol, and corrected for its size, with r²SCAN+rVV10's changes of energy in a larger supercell of 128 atoms at four k-points", "program": "Our DFT code, after the semilocal runs in VASP 6.6.1, with our own scripts for the search, the relaxations and the size correction", "known_error": "As it's run here, against 16 measured levels of s and p elements on a site (13 in Si or Ge), this method was 0.10 eV off on average, or 10% of the gap (42% at worst), and mostly too high, where guessing mid-gap is 31% off. That passed our mark. It gave no value for 2 more. The tests of the method as it's run here weren't blind: the calculation, and our rules for which values count, were refined after results on those cases had been seen, though nothing was fitted to them."}, "values": {"host_band_gap_eV": 1.96, "stable_charges": [2, 1, 0], "further_charges_may_be_stable": true, "transition_levels": [{"charges": "+2/+1", "above_valence_band_eV": 0.72, "below_conduction_band_eV": 1.25}, {"charges": "+1/0", "above_valence_band_eV": 0.98, "below_conduction_band_eV": 0.98}], "capture_of_a_carrier": {"check_of_the_relaxation_energy": {"method": "r²SCAN+rVV10 in VASP, on its own structures, corrected for each cell's size", "in_the_first_supercell_at_one_k_point_eV": 0.24, "in_128_atoms_with_four_k_points_eV": 0.24}, "charge_before": 1, "captures": "electron", "zero_phonon_line_eV": 0.98, "relaxation_energy_eV": 0.34, "mean_phonon_energy_meV": 16, "huang_rhys_factor": 21.1, "classical_barrier_to_nonradiative_capture_eV": 0.31, "emission_peak_if_radiative_eV": 0.64, "emission_width_at_300_K_eV": 0.32}}}}, "agreement": "The functionals r²SCAN+rVV10, HSE06 and DD-RSH-CAM agree that this defect can turn positive (a donor level), and that it is stable at a charge of +2, +1 and 0. A level counts here however deep it is, and needn't dope the crystal. Further charges may be stable in each. Of the levels that can be compared, (+2/+1) differs most: r²SCAN+rVV10, HSE06 and DD-RSH-CAM put it 25%, 31% and 37% of the way up their gaps, and differ by 12% of the gap. These results aren't independent: the hybrids start from r²SCAN+rVV10's structures and spins, or from each other's, and try no other charge, and r²SCAN+rVV10 takes HSE06's band edges.", "formation_energy_from_the_elements_in_mid_gap": {"about": "The guest comes from its element at 0 K, and any atom that it replaces returns to its own, so no compound limits their chemical potentials. The Fermi level is in the middle of HSE06's gap, and each method has its own lowest charge there. The elements have r²SCAN's structures and magnetic orders in each method, but for weak moments and moves worth under 0.05 eV, and any change that r²SCAN found in a larger supercell is added in each. Unless it's noted otherwise, the r²SCAN and rev-vdW-DF2 values are VASP's, shifted by our DFT code's difference from it on single points in r²SCAN. The HSE06 value comes from the same code and supercells as its levels, with no dispersion forces. The rev-vdW-DF2 value comes from single points in VASP on r²SCAN's structures and spins, at each charge within 0.5 eV of the lowest in r²SCAN. HSE06's and rev-vdW-DF2's formation energies haven't been checked against measurements.", "r²SCAN+rVV10": {"program": "VASP, shifted towards our DFT code", "charge": 0, "energy_eV": 1.86}, "HSE06": {"program": "our DFT code", "charge": 0, "energy_eV": 1.9, "by_charge_with_fermi_level_at_valence_band_top_eV": {"+2": 0.66, "+1": 1.15, "0": 1.9}}, "rev-vdW-DF2": {"program": "VASP, shifted towards our DFT code", "charge": 0, "energy_eV": 1.35}, "agreement": {"on_the_sign": "they agree", "spread_eV": 0.55, "spread_as_percent_of_the_mean_size": 32}}, "explaining_quantities": {"about": "These are for the first supercell, and the charges that came out stable, except those whose energy is only an estimate. Each functional relaxes from the last one's structure, and stops once it's predicted to gain under 8 meV more (16 in r²SCAN, after its first step), so distances may be a few hundredths of an Å off its own minimum, or still the last one's. One k-point can split bonds that should be equal, by as much as 6% for a soft centre in a narrow gap, and so a splitting of that size doesn't show a real distortion. A guest's move off its site may be false too. Orbitals are Kohn–Sham ones at the supercell's one k-point, which misses the band edges, and count from that functional's own valence-band top with no correction for the cell's charge, so they aren't transition levels. The nearest atoms needn't all be bonded.", "host_band_edges_on_r²SCAN+rVV10's_structure_with_the_mean_potentials_aligned": {"r²SCAN+rVV10": {"valence_band_top_eV": 0.0, "conduction_band_bottom_eV": 1.17}, "HSE06": {"valence_band_top_eV": -0.25, "conduction_band_bottom_eV": 1.32}}, "host_static_permittivity_in_r²SCAN_principal_values": [10.4, 10.4, 10.4], "r²SCAN+rVV10": {"moments_and_shares": "within VASP's atomic spheres", "nearest_atoms_of_the_replaced_atom_Å": {"Te": [2.81, 2.82, 2.83, 2.83]}, "by_charge": {"+2": {"nearest_atoms_Å": {"Te": [2.65, 2.65, 2.65, 2.65]}, "guest_off_its_site_Å": 0.0, "largest_move_of_a_host_atom_Å": 0.18, "the_cell's_moment_μB": 0, "highest_filled_orbital": {"eV": -0.14, "percent_on_the_guest": 0}, "lowest_empty_orbital": {"eV": 0.63, "percent_on_the_guest": 26}}, "+1": {"no_atom_moved_in_this_functional": true, "nearest_atoms_Å": {"Te": [2.77, 2.77, 2.8, 2.8]}, "guest_off_its_site_Å": 0.1, "largest_move_of_a_host_atom_Å": 0.12, "the_cell's_moment_μB": 1, "moment_on_the_guest_μB": 0.12, "highest_filled_orbital": {"eV": 0.26, "percent_on_the_guest": 23}, "lowest_empty_orbital": {"eV": 0.64, "percent_on_the_guest": 24}}, "0": {"no_atom_moved_in_this_functional": true, "nearest_atoms_Å": {"Te": [2.85, 2.85, 2.88, 2.89]}, "guest_off_its_site_Å": 0.22, "largest_move_of_a_host_atom_Å": 0.2, "the_cell's_moment_μB": 0, "highest_filled_orbital": {"eV": 0.46, "percent_on_the_guest": 22}, "lowest_empty_orbital": {"eV": 2.14, "percent_on_the_guest": 2}}}}, "HSE06": {"moments_and_shares": "Hirshfeld's and Voronoi's, in our DFT code", "nearest_atoms_of_the_replaced_atom_Å": {"Te": [2.81, 2.82, 2.83, 2.83]}, "by_charge": {"+2": {"nearest_atoms_Å": {"Te": [2.64, 2.64, 2.64, 2.64]}, "guest_off_its_site_Å": 0.01, "largest_move_of_a_host_atom_Å": 0.18, "the_cell's_moment_μB": 0, "highest_filled_orbital": {"eV": -0.18, "percent_on_the_guest": 0}, "lowest_empty_orbital": {"eV": 1.17, "percent_on_the_guest": 17}}, "+1": {"nearest_atoms_Å": {"Te": [2.74, 2.74, 2.78, 2.78]}, "guest_off_its_site_Å": 0.08, "largest_move_of_a_host_atom_Å": 0.14, "the_cell's_moment_μB": 1, "moment_on_the_guest_μB": 0.13, "highest_filled_orbital": {"eV": 0.45, "percent_on_the_guest": 16}, "lowest_empty_orbital": {"eV": 1.12, "percent_on_the_guest": 16}}, "0": {"no_atom_moved_in_this_functional": true, "nearest_atoms_Å": {"Te": [2.85, 2.85, 2.88, 2.89]}, "guest_off_its_site_Å": 0.22, "largest_move_of_a_host_atom_Å": 0.2, "the_cell's_moment_μB": 0, "highest_filled_orbital": {"eV": 0.53, "percent_on_the_guest": 15}, "lowest_empty_orbital": {"eV": 2.59, "percent_on_the_guest": 2}}}}, "DD-RSH-CAM": {"moments_and_shares": "Hirshfeld's and Voronoi's, in our DFT code", "nearest_atoms_of_the_replaced_atom_Å": {"Te": [2.81, 2.82, 2.83, 2.83]}, "by_charge": {"+2": {"nearest_atoms_Å": {"Te": [2.63, 2.63, 2.63, 2.63]}, "guest_off_its_site_Å": 0.01, "largest_move_of_a_host_atom_Å": 0.19, "the_cell's_moment_μB": 0, "highest_filled_orbital": {"eV": -0.19, "percent_on_the_guest": 0}, "lowest_empty_orbital": {"eV": 1.54, "percent_on_the_guest": 17}}, "+1": {"nearest_atoms_Å": {"Te": [2.72, 2.73, 2.76, 2.76]}, "guest_off_its_site_Å": 0.08, "largest_move_of_a_host_atom_Å": 0.15, "the_cell's_moment_μB": 1, "moment_on_the_guest_μB": 0.14, "highest_filled_orbital": {"eV": 0.56, "percent_on_the_guest": 16}, "lowest_empty_orbital": {"eV": 1.49, "percent_on_the_guest": 17}}, "0": {"no_atom_moved_in_this_functional": true, "nearest_atoms_Å": {"Te": [2.85, 2.85, 2.88, 2.89]}, "guest_off_its_site_Å": 0.22, "largest_move_of_a_host_atom_Å": 0.2, "the_cell's_moment_μB": 0, "highest_filled_orbital": {"eV": 0.62, "percent_on_the_guest": 15}, "lowest_empty_orbital": {"eV": 2.97, "percent_on_the_guest": 3}}}}}, "structure": {"host": {"relaxed_in": "r²SCAN+rVV10", "relaxed_by": "our DFT code", "cell": {"a": 6.517}, "sites": [["Cd", "4a", 0, 0, 0], ["Te", "4c", 0.25, 0.25, 0.25]], "starting_structure": "a measured one from the Crystallography Open Database"}, "defect_in_r²SCAN+rVV10": {"supercell_vectors_Å": [[9.775, 0.0, -9.775], [0.0, 9.775, -9.775], [9.775, 9.775, 0.0]], "the_16_nearest_atoms_from_the_guest_by_charge_Å": {"+2": [["Te", 1.53, 1.52, 1.54], ["Te", -1.54, 1.52, -1.54], ["Te", -1.53, -1.55, 1.52], ["Te", 1.53, -1.54, -1.53], ["Cd", -3.28, -3.28, -0.07], ["Cd", -0.06, -3.28, -3.27], ["Cd", 3.28, -3.28, 0.07], ["Cd", -3.28, -0.07, -3.28], ["Cd", 0.07, -3.28, 3.28], ["Cd", 3.28, -0.06, 3.28], ["Cd", -3.28, 0.07, 3.28], ["Cd", 3.28, 3.29, -0.06], ["Cd", -3.29, 3.28, 0.06], ["Cd", 0.07, 3.29, -3.29], ["Cd", 3.29, 0.07, -3.29], ["Cd", -0.07, 3.29, 3.29]], "+1": [["Te", 1.56, 1.66, 1.57], ["Te", -1.56, 1.69, -1.55], ["Te", 1.68, -1.52, -1.64], ["Te", -1.64, -1.53, 1.67], ["Cd", 0.02, -3.18, -3.27], ["Cd", -3.23, 0.06, -3.23], ["Cd", -3.28, -3.19, 0.02], ["Cd", 0.02, -3.19, 3.31], ["Cd", 3.31, -3.19, 0.03], ["Cd", 3.25, 0.05, 3.26], ["Cd", 3.27, 3.34, -0.05], ["Cd", 0.07, 3.35, -3.26], ["Cd", -3.26, 3.36, 0.07], ["Cd", -0.06, 3.35, 3.27], ["Cd", -3.3, 0.14, 3.32], ["Cd", 3.33, 0.14, -3.3]], "0": [["Te", 1.57, 1.78, 1.57], ["Te", -1.54, 1.84, -1.53], ["Te", -1.72, -1.45, 1.81], ["Te", 1.83, -1.45, -1.71], ["Cd", 0.1, -3.05, -3.24], ["Cd", -3.25, -3.06, 0.09], ["Cd", -3.18, 0.23, -3.19], ["Cd", 0.0, -3.07, 3.33], ["Cd", 3.35, -3.06, 0.0], ["Cd", 3.25, 0.22, 3.25], ["Cd", 0.07, 3.45, -3.21], ["Cd", -3.3, 0.25, 3.36], ["Cd", 3.38, 0.25, -3.3], ["Cd", 3.26, 3.43, 0.0], ["Cd", -3.22, 3.48, 0.07], ["Cd", 0.0, 3.45, 3.26]]}}}, "notes": {"on all the methods": ["Charges from +2 to 0 were calculated, in a supercell of 54 atoms whose images lie 13.8 Å apart. There, at one mean-value k-point, away from Γ, VASP relaxed 23 defect structures with PBEsol, and then, with r²SCAN+rVV10, the best at each charge that the defect held. A relaxation stops, often at its first step in the second functional, once it is predicted to gain under 4 meV more in the first or 8 meV in the second (16 after its first step), and that gain is counted. One that runs out of steps may have up to 50 meV left. The size correction (after Kumagai and Oba) uses a static permittivity of 10.4. Of the structures in PBEsol, 12 began from random distortions, at charges of +2, +1 and 0. Where PBEsol left other forms near the best there, the lowest few were relaxed in r²SCAN+rVV10 too. That stage found no clearly lower state that is counted.", "No run was made at a negative charge, since the search stops where PBEsol shows no level of the defect's own for more electrons, so such a state isn't ruled out.", "Only the nearest neighbours are listed, so longer bonds may be left out.", "Every value leaves out spin–orbit coupling, which in r²SCAN+rVV10 narrows the host's gap by 0.26 eV (22%).", "The host was relaxed with its symmetry kept. On a coarser k-mesh that both codes took, VASP's gap with the supercell's PAW files differs from our DFT code's in HSE06 by −0.092 eV (−5.8%), and in DD-RSH-CAM by −0.060 eV (−3.1%). The conduction-band bottom is set by our DFT code's gap, so depths below it from VASP's cells would change by as much against VASP's own.", "DD-RSH-CAM's share of exact exchange comes from the electronic permittivity in r²SCAN, and wasn't made self-consistent. Fitted to the screening in the random-phase approximation on r²SCAN's bands, its inverse range is 1.14 Å⁻¹.", "The search can still miss a lower structure. In 91 settled defects of a random sample, twelve further random starting structures at each charge that they held lowered the least energy at some Fermi level by over 0.1 eV in 11, in r²SCAN's first supercell. The median of those falls was 0.4 eV (17% of the gap), and the largest 1.9 eV. Counting unstable charges too, 27 of 424 states fell by over 0.1 eV. This record's values include no such further random structures.", "To scale any error here, 0.1 eV is 6.3% of this crystal's gap in HSE06. The tests and other runs of ours that the methods' notes cite mostly used earlier builds of the programs."], "on r²SCAN+rVV10": ["Aligned by the mean electrostatic potential, HSE06's valence-band top lies 0.25 eV below r²SCAN+rVV10's, and its conduction-band bottom 0.15 eV above r²SCAN+rVV10's, whose gap is 1.17 eV with the supercell's settings. Unless it is said below, a deep level stays put while those edges move, so its depth changes by that edge's shift.", "With r²SCAN+rVV10, VASP also relaxed the states that are stable or nearly so in a larger supercell, of 128 atoms whose images lie 18.4 Å apart, and corrected them likewise. That changed their energies by −0.05 eV at +2, +0.01 eV at +1 and +0.08 eV at 0. In that cell they and the perfect crystal were last relaxed with four k-points in place of one, which by itself changed their energies by up to 0.02 eV. The results include those changes, while the structures and the relaxation that follows a capture are the first cell's. Any other charge takes the change of the nearest one that was repeated. Counting from the valence-band top, the first cell alone gave (+2/+1) at 0.33 eV; (+1/0) at 0.69 eV.", "At a charge of +2, it has 4 Te at 2.65 Å, where Cd had 4 Te at 2.82 Å. At a charge of +1, with one unpaired electron and 85% of the atoms' spin on one Ge and four Te, it has 4 Te at 2.77 to 2.80 Å, where Cd had 4 Te at 2.82 Å. At a charge of 0, it has 4 Te at 2.85 to 2.89 Å, where Cd had 4 Te at 2.82 Å.", "At a charge of +1 the defect can capture an electron from the conduction-band bottom, which frees 0.82 eV. The atoms then move, by 3.5 amu^½ Å in mass-weighted distance, and give 0.24 eV to phonons, so the emission peaks at 0.58 eV. Of that relaxation, 0.06 eV is the correction for the cell's size, mostly for the ions' polarisation beyond it. The motion and its forces are only those within the cell. By the forces that set off that motion, the phonons' mean energy is 16 meV, and so the Huang–Rhys factor is 15. That makes the band 0.14 eV wide at half its height in the cold, and 0.27 eV at 300 K. The two states' parabolas cross 0.35 eV up, which is the classical barrier to capture without light. Any error in HSE06's gap passes into these energies. Stiff modes rule the phonons' mean energy, so the Huang–Rhys factor is a lower bound. In our tests of an earlier version of this method in GaN, emission peaks were 0.15 to 0.9 eV too low, or 4 to 26% of its gap.", "With the Fermi level less than 0.09 eV above the valence-band top its energy is below zero, so it would form until it had pushed the Fermi level back.", "The chemical potentials rest on energies at 0 K in r²SCAN+rVV10, by our DFT code, of the elements, the host and any competing phases, each relaxed within its symmetry and searched for lower magnetic states in small cells. Those phases were picked from lists of known and predicted crystals by earlier calculations and learned potentials' estimates, so one may have been missed. Unmeasured cells that seem to be only the host with a little of the guest weren't counted.", "The formation energy depends only on the difference between the two chemical potentials, and other pairs may give the same."], "on HSE06": ["Our DFT code then relaxed the perfect cell and three of the defect's structures in HSE06, on the same lattice but without dispersion forces. The perfect cell's atoms hardly moved. The valence-band top is the perfect cell's highest level, moved by HSE06's step from its k-point to the true top, and the gap of 1.6 eV is HSE06's by our DFT code.", "At each structure's end our DFT code searched for a lower electronic state, with the net spin free. The atoms were held in that search, so it can miss a state that is lower only once they have moved. For the states that count it found none more than 0.03 eV lower.", "With r²SCAN+rVV10, VASP also relaxed the states that are stable or nearly so in a larger supercell, of 128 atoms whose images lie 18.4 Å apart, and corrected them likewise. That changed their energies by −0.05 eV at +2, +0.01 eV at +1 and +0.08 eV at 0. In that cell they and the perfect crystal were last relaxed with four k-points in place of one, which by itself changed their energies by up to 0.02 eV. HSE06 wasn't run in that cell, and its energies at those charges are given the same changes. Any other charge takes the change of the nearest one that was repeated.", "As the Fermi level rises through the gap, the defect's charge goes from +2 to +1, then 0. (+2/+1) lies 0.49 eV above the valence-band top and 1.09 eV below the conduction-band bottom. (+1/0) lies 0.75 eV above the valence-band top and 0.82 eV below the conduction-band bottom. No negative state was found to be stable in the gap.", "Counting from the valence-band top, the study from r²SCAN+rVV10's energies, in the same gap, has (+2/+1) at 0.39 eV; (+1/0) at 0.75 eV.", "At a charge of +2, it has 4 Te at 2.64 Å, where Cd had 4 Te at 2.82 Å. At a charge of +1, with one unpaired electron and 77% of the atoms' spin on four Te and one Ge, it has 4 Te at 2.74 to 2.78 Å, where Cd had 4 Te at 2.82 Å. At a charge of 0, it has 4 Te at 2.85 to 2.89 Å, where Cd had 4 Te at 2.82 Å.", "The defect's own relaxation in HSE06 gained 0.00 eV at +2, 0.01 eV at +1 and 0.00 eV at 0.", "At a charge of +1 the defect can capture an electron from the conduction-band bottom, which frees 0.82 eV. The atoms then move, by 4.0 amu^½ Å in mass-weighted distance, and give 0.31 eV to phonons, so the emission peaks at 0.51 eV. Of that relaxation, 0.06 eV is the correction for the cell's size, mostly for the ions' polarisation beyond it. The motion and its forces are only those within the cell. By the forces that set off that motion, the phonons' mean energy is 16 meV, and so the Huang–Rhys factor is 19. That makes the band 0.17 eV wide at half its height in the cold, and 0.30 eV at 300 K. The two states' parabolas cross 0.21 eV up, which is the classical barrier to capture without light. Any error in HSE06's gap passes into these energies. Stiff modes rule the phonons' mean energy, so the Huang–Rhys factor is a lower bound. This hybrid's light, as it's calculated here, wasn't checked against measurement."], "on DD-RSH-CAM": ["Our DFT code then relaxed the perfect cell and three of the defect's structures in DD-RSH-CAM, on the same lattice but without dispersion forces. The perfect cell's atoms hardly moved. The valence-band top is the perfect cell's highest level, moved by DD-RSH-CAM's step from its k-point to the true top, and the gap of 2.0 eV is DD-RSH-CAM's by our DFT code. DD-RSH-CAM's share of exact exchange falls from 100% at short range to 13% at long range, which is the inverse of the crystal's electronic permittivity, and is half way between at 0.4 Å.", "At each structure's end our DFT code searched for a lower electronic state, with the net spin free. The atoms were held in that search, so it can miss a state that is lower only once they have moved. For the states that count it found none more than 0.03 eV lower.", "With r²SCAN+rVV10, VASP also relaxed the states that are stable or nearly so in a larger supercell, of 128 atoms whose images lie 18.4 Å apart, and corrected them likewise. That changed their energies by −0.05 eV at +2, +0.01 eV at +1 and +0.08 eV at 0. In that cell they and the perfect crystal were last relaxed with four k-points in place of one, which by itself changed their energies by up to 0.02 eV. DD-RSH-CAM wasn't run in that cell, and its energies at those charges are given the same changes. Any other charge takes the change of the nearest one that was repeated.", "As the Fermi level rises through the gap, the defect's charge goes from +2 to +1, then 0. (+2/+1) lies 0.72 eV above the valence-band top and 1.25 eV below the conduction-band bottom. (+1/0) lies 0.98 eV above the valence-band top and 0.98 eV below the conduction-band bottom. No negative state was found to be stable in the gap.", "Counting from the valence-band top, the study from r²SCAN+rVV10's energies, in HSE06's gap of 1.6 eV, has (+2/+1) at 0.39 eV; (+1/0) at 0.75 eV. That puts (+2/+1) 1.19 eV and (+1/0) 0.82 eV below HSE06's conduction-band bottom.", "At a charge of +2, it has 4 Te at 2.63 Å, where Cd had 4 Te at 2.82 Å. At a charge of +1, with one unpaired electron and 77% of the atoms' spin on four Te and one Ge, it has 4 Te at 2.72 to 2.76 Å, where Cd had 4 Te at 2.82 Å. At a charge of 0, it has 4 Te at 2.85 to 2.89 Å, where Cd had 4 Te at 2.82 Å.", "The defect's own relaxation in DD-RSH-CAM gained 0.01 eV at +2, 0.01 eV at +1 and 0.00 eV at 0.", "At a charge of +1 the defect can capture an electron from the conduction-band bottom, which frees 0.98 eV. The atoms then move, by 4.1 amu^½ Å in mass-weighted distance, and give 0.34 eV to phonons, so the emission peaks at 0.64 eV. Of that relaxation, 0.06 eV is the correction for the cell's size, mostly for the ions' polarisation beyond it. The motion and its forces are only those within the cell. By the forces that set off that motion, the phonons' mean energy is 16 meV, and so the Huang–Rhys factor is 21. That makes the band 0.17 eV wide at half its height in the cold, and 0.32 eV at 300 K. The two states' parabolas cross 0.31 eV up, which is the classical barrier to capture without light. Any error in DD-RSH-CAM's gap passes into these energies. Stiff modes rule the phonons' mean energy, so the Huang–Rhys factor is a lower bound. This hybrid's light, as it's calculated here, wasn't checked against measurement."]}, "run_times": ["HSE06 single point, with a search for lower states, in our DFT code, 2 runs (54 atoms): 264 to 442 s each on 8 vCPUs (AMD EPYC, Intel Xeon).", "HSE06 relaxation, with a search for lower states, in our DFT code, 4 runs (54 atoms): 151 to 1,271 s each on 8 vCPUs (AMD EPYC, Intel Xeon).", "HSE06 band edges of the host in our DFT code (2 atoms): 4 s on 16 vCPUs (AMD EPYC).", "DD-RSH-CAM single point, with a search for lower states, in our DFT code, 2 runs (54 atoms): 189 to 529 s each on 8 vCPUs (AMD EPYC).", "DD-RSH-CAM relaxation, with a search for lower states, in our DFT code, 4 runs (54 atoms): 184 to 1,436 s each on 8 vCPUs (AMD EPYC, Intel Xeon).", "DD-RSH-CAM band edges of the host in our DFT code (2 atoms): 7 s on 16 vCPUs (AMD EPYC).", "HSE06 single point of a reference in our DFT code, 2 runs (2 atoms): 16 to 17 s each on 8 vCPUs (AMD EPYC).", "r²SCAN+rVV10 single point, with a search for lower states, in our DFT code, 4 runs (54 atoms): 55 to 404 s each on 8 vCPUs (AMD EPYC, Intel Xeon).", "r²SCAN+rVV10 single point of a reference in our DFT code, 2 runs (2 atoms): 4 to 8 s each on 8 vCPUs (AMD EPYC, Intel Xeon).", "G₀W₀ of the host in our DFT code (2 atoms): 11 s on 16 vCPUs (AMD EPYC).", "G₀W₀ of a doped supercell in our DFT code, 2 runs (54 atoms): 156 to 159 s each on 16 vCPUs (AMD EPYC)."]}